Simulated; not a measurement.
{"material": "amorphous SiO₂/largely crystalline HfO₂ with an oxide layer of 75% Ta and 25% Y", "family": "dipole layers between amorphous silica and largely crystalline hafnia", "design": {"dopant": "Ta", "codopant": "Y", "share": 25}, "added_cations_1e14_per_cm2": {"Ta": 5.44, "Y": 1.81}, "method": "Learned potentials made this structure. NEP89 quenched the two films, and PET-MAD relaxed them, and then, with every mass set to 25 u, melted the middle of the stack at 5000 K, held it at 3200 K for 4.5 ps, cooled it to 1400 K in 9 ps and then to 100 K, and relaxed it. r²SCAN at 500 eV (PAW, Γ point, dipole correction) then relaxed it for up to 12 steps, towards 0.12 eV/Å. Atoms tagged 0 stayed where the potentials put them, and those tagged 2 moved as one body. The undoped stacks' and crystalline oxides' values were calculated beforehand in the DFT code, with the same PAW files. A threshold shift is the vacuum step of a blank, which is the same stack with a layer of HfO₂, less this stack's.", "check_against_measurements": "This method missed its check: for six elements, differences between mean shifts were 0.32 V off, where 0.25 was allowed and predicting no change gives 0.44. That supports a large change's direction, and not its size. The other quantities are unchecked. Measured with Y alone, in other stacks: −0.14 V for 0.1 nm of its oxide, and −0.22 V for 0.7 nm (Zheng et al., IEEE Transactions on Electron Devices, 2022).", "limits": "There is no silicon channel, gate metal or fixed charge, and the layer was put at the interface by hand. The potentials have no explicit long-range electrostatics. PET-MAD's energies favour large dipoles more than r²SCAN's do, so it probably exaggerates differences between layers. The slab's free faces can set its gap. The melt's height is fixed by an assumed volume for each oxide, which the added thickness mostly repeats.", "note": "This is one small glass. Its step scatters from glass to glass by 0.6 to 1.2 V, depending on the layer, so only the mean of many is a prediction. A state's shares are as the DFT code divides it among the atoms, and another division would give other shares.", "zero_of_the_shifts": "The blank only adds HfO₂ to HfO₂, which should shift nothing, yet its vacuum step lies 0.26 ± 0.05 V from that of the stack with no layer, for an unknown cause. So the zero of these shifts is unsure by about that much, and those from the blank were mostly more negative than the measured ones. This layer's mean shift is negative from the blank and positive from the stack with no layer, so the calculation doesn't show which way it moves a threshold.", "threshold_shift_of_all_cells_V": {"mean": -0.207, "standard_error": 0.069, "cells": 126, "mean_from_the_stack_with_no_layer": 0.056}, "r2SCAN": {"vacuum_step_hafnia_less_silica_eV": -0.741, "slab_gap_eV": 3.798, "highest_filled_state_shares": {"Si": 0.0, "O": 0.96, "Hf": 0.04, "Ta": 0.0, "Y": 0.0}, "lowest_empty_state_shares": {"Si": 0.01, "O": 0.36, "Hf": 0.08, "Ta": 0.55, "Y": 0.0}, "threshold_shift_V": -0.768, "largest_force_left_eV_per_angstrom": 0.065, "dopants": {"Ta": {"effective_coordination_number": 4.95, "oxygen_bond_angstrom": 1.937, "share_of_its_oxygens_on_Si": 0.28, "share_of_its_oxygens_on_Hf": 0.48}, "Y": {"effective_coordination_number": 5.02, "oxygen_bond_angstrom": 2.253, "share_of_its_oxygens_on_Si": 0.3, "share_of_its_oxygens_on_Hf": 0.5}}, "Si_O_Si_bridges": 44, "oxygens_on_one_Si": 8, "O_O_bonds": 0}, "structure_from_the_learned_potentials": {"cell_angstrom": [10.5, 10.5, 30.0], "elements": "Si O O O O O O Si O Si O O Si O Si Si O O O O O O O Si O Si Si Si O Si O O Si O Si O O O Si Si O O O O O O Si Si O O O O O O Si Si O O O O O Si Si O O O O Si O Si O Si O Hf Hf O Hf Hf Hf O O Hf Hf O O Hf Hf O Hf O O O O O O O Hf O Hf Hf O O O Hf O O O O O O Hf O O Hf O O O Hf O O O Hf O O O Hf O Hf O O O O O O O Hf Hf O Hf Hf O O O O O O O O O Ta O O Ta O Ta O O O O O Ta O O O Y O Y O Ta Ta", "tags": "00010101010100010110011010101001110000010110100111100011001011001011111012222121222122121121212221111221221122111111122222211221112121211221211111111111111111111111111111", "positions_angstrom": [[4.192, 7.309, 6.381], [10.113, 2.678, 7.057], [5.676, 0.878, 5.259], [3.598, 5.261, 12.511], [7.445, 2.252, 6.764], [6.346, 9.595, 12.548], [2.158, 2.069, 6.535], [5.812, 8.327, 11.747], [2.629, 6.923, 6.153], [0.918, 0.812, 12.068], [1.363, 6.406, 8.481], [2.443, 7.116, 10.831], [7.486, 5.762, 8.715], [6.693, 7.176, 8.602], [5.198, 10.013, 6.078], [8.276, 0.333, 9.881], [8.448, 8.192, 6.514], [7.587, 5.184, 10.212], [9.607, 7.908, 12.171], [10.499, 6.681, 6.114], [5.989, 3.708, 5.391], [3.115, 2.798, 10.939], [0.318, 8.304, 9.884], [3.377, 1.341, 7.331], [1.016, 9.702, 12.028], [1.363, 6.176, 6.853], [9.958, 1.266, 14.477], [5.959, 2.256, 6.141], [6.774, 1.593, 13.331], [1.162, 3.162, 7.217], [6.44, 9.789, 7.099], [6.272, 4.844, 12.57], [1.096, 6.878, 9.975], [9.331, 10.288, 10.974], [8.837, 1.728, 7.361], [5.156, 6.067, 6.021], [8.263, 9.516, 8.917], [6.666, 4.734, 7.761], [5.213, 7.354, 9.219], [10.074, 6.353, 12.358], [4.788, 8.552, 5.474], [4.484, 7.666, 12.41], [4.714, 6.148, 10.202], [4.737, 2.256, 7.241], [6.986, 0.819, 10.706], [1.644, 3.34, 8.772], [6.424, 5.077, 6.167], [6.256, 0.669, 12.146], [6.068, 3.459, 15.038], [1.969, 5.781, 15.942], [8.759, 5.449, 12.566], [8.926, 6.031, 8.032], [8.643, 1.626, 8.969], [3.774, 10.405, 6.747], [3.573, 2.03, 12.291], [7.39, 5.666, 11.747], [4.245, 7.67, 7.978], [7.83, 5.786, 5.666], [5.373, 8.654, 10.206], [1.404, 4.589, 6.53], [9.419, 7.878, 15.712], [10.275, 9.014, 11.228], [8.938, 6.659, 6.521], [8.978, 0.225, 6.749], [10.164, 1.364, 12.884], [2.813, 1.052, 8.828], [0.239, 5.877, 10.938], [2.15, 2.19, 9.783], [0.951, 1.496, 10.612], [3.755, 6.5, 11.517], [6.988, 7.223, 11.74], [8.029, 9.513, 7.307], [0.917, 9.661, 21.082], [9.588, 1.576, 24.315], [4.34, 9.409, 23.214], [0.841, 7.97, 24.738], [6.088, 1.574, 24.315], [9.479, 5.471, 20.604], [9.588, 6.825, 24.314], [9.94, 2.092, 17.999], [2.59, 8.293, 22.921], [7.837, 9.412, 23.217], [2.589, 6.822, 24.311], [4.438, 4.207, 17.002], [0.835, 5.53, 24.68], [0.839, 4.159, 23.212], [6.186, 5.148, 20.462], [7.834, 5.532, 24.687], [0.648, 3.048, 19.276], [2.551, 7.378, 20.165], [7.84, 2.724, 24.741], [10.055, 9.938, 18.843], [6.089, 3.045, 22.925], [2.49, 9.774, 18.974], [7.84, 7.974, 24.741], [4.338, 7.971, 24.74], [7.837, 4.162, 23.215], [2.86, 5.241, 18.619], [6.353, 0.91, 18.649], [0.877, 8.463, 19.314], [1.435, 3.423, 17.351], [2.589, 3.042, 22.92], [4.336, 2.721, 24.739], [3.583, 2.462, 17.834], [7.834, 0.283, 24.689], [9.577, 0.323, 22.73], [5.639, 2.097, 17.087], [8.184, 8.308, 17.988], [0.841, 2.721, 24.739], [2.584, 0.318, 22.729], [7.254, 8.197, 19.707], [3.957, 2.938, 13.551], [4.342, 4.504, 21.042], [2.662, 5.461, 20.555], [7.18, 0.251, 16.888], [10.141, 7.247, 20.276], [8.114, 3.206, 16.649], [0.839, 9.409, 23.213], [9.587, 8.297, 22.926], [6.084, 0.322, 22.729], [0.835, 0.28, 24.682], [4.338, 4.16, 23.212], [2.585, 5.568, 22.728], [7.877, 4.303, 21.155], [2.53, 2.5, 19.617], [6.089, 6.822, 24.314], [6.083, 5.571, 22.728], [4.105, 8.544, 19.402], [0.851, 4.501, 20.922], [6.266, 3.973, 18.864], [4.339, 0.28, 24.685], [0.526, 6.344, 13.645], [6.09, 8.296, 22.926], [5.894, 9.452, 18.957], [9.576, 5.572, 22.728], [2.57, 0.553, 20.576], [9.454, 0.346, 20.548], [9.588, 3.047, 22.926], [2.589, 1.573, 24.312], [9.006, 6.518, 17.559], [4.338, 5.529, 24.684], [9.844, 4.722, 18.703], [7.867, 1.273, 19.839], [4.05, 9.673, 21.078], [7.848, 6.24, 19.537], [7.181, 5.81, 16.868], [0.48, 7.423, 17.601], [1.858, 8.446, 15.207], [4.593, 5.837, 15.135], [4.91, 4.57, 13.82], [0.442, 0.238, 15.234], [8.088, 9.311, 21.074], [10.129, 3.507, 16.646], [8.499, 0.783, 14.964], [3.502, 5.908, 16.905], [0.503, 1.628, 20.669], [4.475, 1.226, 19.256], [5.062, 0.348, 14.971], [3.948, 7.589, 17.542], [4.686, 0.975, 11.863], [6.509, 1.358, 15.315], [2.898, 1.166, 16.662], [5.489, 7.072, 20.085], [2.302, 1.164, 12.916], [2.712, 10.45, 15.024], [10.317, 2.782, 14.953], [9.222, 9.905, 16.725], [9.915, 5.351, 16.134], [0.641, 7.11, 15.406], [6.498, 4.103, 16.965]]}, "structure_after_r2SCAN": {"cell_angstrom": [10.5, 10.5, 30.0], "elements": "Si O O O O O O Si O Si O O Si O Si Si O O O O O O O Si O Si Si Si O Si O O Si O Si O O O Si Si O O O O O O Si Si O O O O O O Si Si O O O O O Si Si O O O O Si O Si O Si O Hf Hf O Hf Hf Hf O O Hf Hf O O Hf Hf O Hf O O O O O O O Hf O Hf Hf O O O Hf O O O O O O Hf O O Hf O O O Hf O O O Hf O O O Hf O Hf O O O O O O O Hf Hf O Hf Hf O O O O O O O O O Ta O O Ta O Ta O O O O O Ta O O O Y O Y O Ta Ta", "tags": "00010101010100010110011010101001110000010110100111100011001011001011111012222121222122121121212221111221221122111111122222211221112121211221211111111111111111111111111111", "positions_angstrom": [[4.192, 7.309, 6.381], [10.113, 2.678, 7.057], [5.676, 0.878, 5.259], [3.608, 5.266, 12.509], [7.445, 2.252, 6.764], [6.344, 9.601, 12.555], [2.158, 2.069, 6.535], [5.822, 8.334, 11.744], [2.629, 6.923, 6.153], [0.935, 0.829, 12.082], [1.363, 6.406, 8.481], [2.468, 7.136, 10.819], [7.486, 5.762, 8.715], [6.693, 7.176, 8.602], [5.198, 10.013, 6.078], [8.274, 0.336, 9.883], [8.448, 8.192, 6.514], [7.599, 5.19, 10.214], [9.612, 7.933, 12.155], [10.499, 6.681, 6.114], [5.989, 3.708, 5.391], [3.139, 2.804, 10.933], [0.345, 8.327, 9.88], [3.377, 1.341, 7.331], [1.03, 9.72, 12.03], [1.363, 6.176, 6.853], [10.002, 1.336, 14.501], [5.959, 2.256, 6.141], [6.807, 1.603, 13.341], [1.162, 3.162, 7.217], [6.44, 9.789, 7.099], [6.295, 4.86, 12.572], [1.115, 6.898, 9.977], [9.35, 10.311, 10.963], [8.837, 1.728, 7.361], [5.156, 6.067, 6.021], [8.263, 9.516, 8.917], [6.666, 4.734, 7.761], [5.213, 7.354, 9.219], [10.096, 6.388, 12.37], [4.788, 8.552, 5.474], [4.502, 7.664, 12.406], [4.722, 6.144, 10.196], [4.737, 2.256, 7.241], [6.991, 0.817, 10.718], [1.644, 3.34, 8.772], [6.424, 5.077, 6.167], [6.27, 0.678, 12.166], [6.088, 3.485, 15.049], [1.991, 5.83, 15.97], [8.784, 5.477, 12.573], [8.926, 6.031, 8.032], [8.643, 1.626, 8.969], [3.774, 10.405, 6.747], [3.587, 2.054, 12.302], [7.414, 5.683, 11.75], [4.245, 7.67, 7.978], [7.83, 5.786, 5.666], [5.374, 8.656, 10.202], [1.404, 4.589, 6.53], [9.474, 7.973, 15.752], [10.292, 9.038, 11.221], [8.938, 6.659, 6.521], [8.978, 0.225, 6.749], [10.185, 1.382, 12.902], [2.813, 1.052, 8.828], [0.265, 5.907, 10.954], [2.162, 2.196, 9.787], [0.969, 1.509, 10.625], [3.768, 6.501, 11.514], [7.006, 7.237, 11.726], [8.029, 9.513, 7.307], [0.968, 9.709, 21.113], [9.641, 1.639, 24.353], [4.393, 9.473, 23.252], [0.895, 8.034, 24.776], [6.142, 1.638, 24.353], [9.53, 5.518, 20.643], [9.641, 6.889, 24.352], [9.971, 2.148, 17.983], [2.643, 8.356, 22.959], [7.891, 9.476, 23.255], [2.643, 6.885, 24.349], [4.481, 4.26, 16.995], [0.889, 5.593, 24.718], [0.892, 4.222, 23.25], [6.234, 5.203, 20.499], [7.887, 5.595, 24.725], [0.671, 3.085, 19.283], [2.595, 7.405, 20.189], [7.893, 2.788, 24.779], [10.123, 9.996, 18.875], [6.143, 3.108, 22.964], [2.55, 9.812, 19.009], [7.894, 8.037, 24.78], [4.392, 8.034, 24.778], [7.891, 4.225, 23.253], [2.924, 5.257, 18.651], [6.391, 0.957, 18.669], [0.929, 8.51, 19.345], [1.472, 3.483, 17.363], [2.642, 3.106, 22.958], [4.39, 2.784, 24.778], [3.632, 2.535, 17.885], [7.887, 0.346, 24.728], [9.63, 0.386, 22.768], [5.686, 2.157, 17.115], [8.247, 8.375, 18.046], [0.895, 2.784, 24.777], [2.638, 0.381, 22.767], [7.293, 8.255, 19.746], [3.972, 2.96, 13.564], [4.392, 4.552, 21.081], [2.709, 5.493, 20.591], [7.205, 0.291, 16.905], [10.156, 7.298, 20.263], [8.154, 3.279, 16.645], [0.893, 9.472, 23.251], [9.641, 8.36, 22.964], [6.138, 0.385, 22.768], [0.889, 0.343, 24.72], [4.392, 4.223, 23.25], [2.639, 5.631, 22.766], [7.924, 4.366, 21.19], [2.548, 2.526, 19.637], [6.142, 6.886, 24.352], [6.136, 5.634, 22.766], [4.156, 8.579, 19.444], [0.898, 4.546, 20.944], [6.299, 4.048, 18.882], [4.393, 0.343, 24.723], [0.537, 6.407, 13.666], [6.143, 8.359, 22.964], [5.935, 9.505, 18.991], [9.63, 5.635, 22.767], [2.618, 0.592, 20.611], [9.502, 0.376, 20.585], [9.642, 3.11, 22.964], [2.642, 1.636, 24.35], [9.056, 6.583, 17.625], [4.392, 5.592, 24.722], [9.881, 4.773, 18.737], [7.925, 1.291, 19.84], [4.095, 9.719, 21.108], [7.886, 6.296, 19.593], [7.238, 5.873, 16.911], [0.539, 7.475, 17.628], [1.909, 8.5, 15.235], [4.615, 5.871, 15.13], [4.926, 4.6, 13.822], [0.486, 0.315, 15.264], [8.141, 9.343, 21.114], [10.174, 3.579, 16.65], [8.542, 0.884, 15.004], [3.53, 5.95, 16.921], [0.513, 1.687, 20.686], [4.533, 1.304, 19.304], [5.095, 0.406, 15.006], [4.007, 7.606, 17.586], [4.7, 0.994, 11.889], [6.546, 1.415, 15.334], [2.96, 1.206, 16.742], [5.536, 7.129, 20.143], [2.318, 1.19, 12.924], [2.751, 10.512, 15.091], [10.377, 2.858, 14.953], [9.265, 9.994, 16.782], [9.941, 5.433, 16.173], [0.669, 7.178, 15.436], [6.54, 4.168, 16.983]]}, "run_times": ["melt and quench of 2 cells with the learned potential PET-MAD, 64 runs (170 atoms): 2,291 to 6,774 s each on 4 vCPUs (AMD EPYC, Intel Xeon).", "r²SCAN relaxation, 128 runs (170 atoms): 118 to 1,296 s each on 16 vCPUs (AMD EPYC, Intel Xeon).", "HSE06 single point, 4 runs (170 atoms): 442 to 1,157 s each on 16 vCPUs (AMD EPYC)."]}